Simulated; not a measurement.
{"series": "The Σ5 (210)[001] symmetric tilt boundary in rutile crystals", "what_changes": "the crystal", "about": "These values are gathered from the members' own records, and the series may have further members that aren't given here. A pair of members is compared in the methods that have both. The methods disagree on it if two put it in opposite orders, each by more than any stated margin, and it's otherwise too close to tell if one is within that margin. Signs are counted likewise. A percentage is null where the mean size is within the margin. Agreement between methods doesn't show that they're right.", "quantities": [{"quantity": "the boundary's energy, in J/m²", "methods_and_checks": [{"for": ["IrO2"], "about": "DFT at 0 K in the DFT code, on the lowest form that a search with potentials found, but for any that was set aside. The boundary has the crystal's own composition. The parted faces keep the boundary's repeat, with no larger reconstruction, and may keep part of the boundary. A larger repeat or a further search may find a weaker cut. Our energies of conducting compounds' boundaries have no lab check, as we found no usable measurement."}, {"for": ["SnO2"], "about": "DFT at 0 K in the DFT code, on the lowest form that a search with potentials found, but for any that was set aside. r²SCAN relaxed it, and HSE06 and PBEsol are single points, scaled to their own bulk volumes. The boundary has the crystal's own composition. The parted faces keep the boundary's repeat, with no larger reconstruction, and may keep part of the boundary. A larger repeat or a further search may find a weaker cut. Too few measurements could be compared to pass or fail our energies of oxides' boundaries. The mean error of r²SCAN was 0.83 J/m² for 2 loosely measured polycrystals, MgO and Al₂O₃ (45% of their size). Two or three ordered boundaries stood for each."}, {"for": ["TiO2"], "about": "DFT at 0 K in the DFT code, on the lowest form that a search with potentials found, but for any that was set aside. r²SCAN relaxed it, and HSE06 and PBEsol are single points, scaled to their own bulk volumes. The boundary has the crystal's own composition. The parted faces keep the boundary's repeat, or a small multiple of it, with no larger reconstruction, and may keep part of the boundary. A larger repeat or a further search may find a weaker cut. Too few measurements could be compared to pass or fail our energies of oxides' boundaries. The mean error of r²SCAN was 0.83 J/m² for 2 loosely measured polycrystals, MgO and Al₂O₃ (45% of their size). Two or three ordered boundaries stood for each."}], "members": [{"member": "IrO2"}, {"member": "SnO2", "note": "The grains are distorted even in their middles (an atom's neighbours lie up to 0.14 Å from their places), so the two boundaries interact. ", "r²SCAN": 1.432, "HSE06": 1.447, "PBEsol": 1.253}, {"member": "TiO2", "note": "In our r²SCAN runs a stack of (101) twins, which is the α-PbO₂ structure, lies below rutile, so a boundary can gain by growing it. Few or none of the search's random starts led straight to this form, so a lower one may well exist.", "r²SCAN": 0.793, "HSE06": 0.798, "PBEsol": 0.693}]}, {"quantity": "the work of separation, in J/m²", "methods_and_checks": [{"for": ["IrO2"], "about": "DFT at 0 K in the DFT code, on the lowest form that a search with potentials found, but for any that was set aside. The boundary has the crystal's own composition. The parted faces keep the boundary's repeat, with no larger reconstruction, and may keep part of the boundary. A larger repeat or a further search may find a weaker cut. Our energies of conducting compounds' boundaries have no lab check, as we found no usable measurement."}, {"for": ["SnO2"], "about": "DFT at 0 K in the DFT code, on the lowest form that a search with potentials found, but for any that was set aside. r²SCAN relaxed it, and HSE06 and PBEsol are single points, scaled to their own bulk volumes. The boundary has the crystal's own composition. The parted faces keep the boundary's repeat, with no larger reconstruction, and may keep part of the boundary. A larger repeat or a further search may find a weaker cut. Too few measurements could be compared to pass or fail our energies of oxides' boundaries. The mean error of r²SCAN was 0.83 J/m² for 2 loosely measured polycrystals, MgO and Al₂O₃ (45% of their size). Two or three ordered boundaries stood for each."}, {"for": ["TiO2"], "about": "DFT at 0 K in the DFT code, on the lowest form that a search with potentials found, but for any that was set aside. r²SCAN relaxed it, and HSE06 and PBEsol are single points, scaled to their own bulk volumes. The boundary has the crystal's own composition. The parted faces keep the boundary's repeat, or a small multiple of it, with no larger reconstruction, and may keep part of the boundary. A larger repeat or a further search may find a weaker cut. Too few measurements could be compared to pass or fail our energies of oxides' boundaries. The mean error of r²SCAN was 0.83 J/m² for 2 loosely measured polycrystals, MgO and Al₂O₃ (45% of their size). Two or three ordered boundaries stood for each."}], "members": [{"member": "IrO2"}, {"member": "SnO2", "note": "The grains are distorted even in their middles (an atom's neighbours lie up to 0.14 Å from their places), so the two boundaries interact. ", "r²SCAN": 1.68, "HSE06": 1.4, "PBEsol": 1.45}, {"member": "TiO2", "note": "In our r²SCAN runs a stack of (101) twins, which is the α-PbO₂ structure, lies below rutile, so a boundary can gain by growing it. Few or none of the search's random starts led straight to this form, so a lower one may well exist.", "r²SCAN": 1.15, "HSE06": 0.84, "PBEsol": 1.0}]}, {"quantity": "the excess volume, in Å³/Å²", "methods_and_checks": [{"for": ["IrO2"], "about": "DFT at 0 K in the DFT code, on the lowest form that a search with potentials found, but for any that was set aside. The boundary has the crystal's own composition. The parted faces keep the boundary's repeat, with no larger reconstruction, and may keep part of the boundary. A larger repeat or a further search may find a weaker cut. Our energies of conducting compounds' boundaries have no lab check, as we found no usable measurement."}, {"for": ["SnO2"], "about": "DFT at 0 K in the DFT code, on the lowest form that a search with potentials found, but for any that was set aside. r²SCAN relaxed it, and HSE06 and PBEsol are single points, scaled to their own bulk volumes. The boundary has the crystal's own composition. The parted faces keep the boundary's repeat, with no larger reconstruction, and may keep part of the boundary. A larger repeat or a further search may find a weaker cut. Too few measurements could be compared to pass or fail our energies of oxides' boundaries. The mean error of r²SCAN was 0.83 J/m² for 2 loosely measured polycrystals, MgO and Al₂O₃ (45% of their size). Two or three ordered boundaries stood for each."}, {"for": ["TiO2"], "about": "DFT at 0 K in the DFT code, on the lowest form that a search with potentials found, but for any that was set aside. r²SCAN relaxed it, and HSE06 and PBEsol are single points, scaled to their own bulk volumes. The boundary has the crystal's own composition. The parted faces keep the boundary's repeat, or a small multiple of it, with no larger reconstruction, and may keep part of the boundary. A larger repeat or a further search may find a weaker cut. Too few measurements could be compared to pass or fail our energies of oxides' boundaries. The mean error of r²SCAN was 0.83 J/m² for 2 loosely measured polycrystals, MgO and Al₂O₃ (45% of their size). Two or three ordered boundaries stood for each."}], "members": [{"member": "IrO2"}, {"member": "SnO2", "note": "The grains are distorted even in their middles (an atom's neighbours lie up to 0.14 Å from their places), so the two boundaries interact. ", "r²SCAN": 0.12}, {"member": "TiO2", "note": "In our r²SCAN runs a stack of (101) twins, which is the α-PbO₂ structure, lies below rutile, so a boundary can gain by growing it. Few or none of the search's random starts led straight to this form, so a lower one may well exist.", "r²SCAN": 0.22}]}]}